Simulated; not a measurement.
{"formula": "Pt8Cu2Au", "space_group": "C2/m", "property": "relaxed structure and formation energy", "method": {"name": "r²SCAN", "program": "dft", "known_error": "On alloys and other crystals with few anions or none in our tests, it missed measured formation enthalpies by 0.05 eV per atom and volumes by 1.5% on average. Its competing phases and elements may have used any of our builds. Put on one zero, their energies agreed within 0.13 meV per atom in nine of ten, but about one magnetic run in fifty ended in another state."}, "notes": ["A learned potential took the relaxation's first steps, and DFT finished it. No distortion of lower symmetry was looked for, except any that an order of spins or orbitals brings, so the crystal may be unstable against one.", "The values with spin–orbit coupling rest on a further run, with no atom moved. All the others leave it out.", "The hull is built from a list of measured and predicted phases of these elements, in the same method. Most of those were relaxed by a learned potential and then loosely by DFT, which in a few left the potential's cell as it was.", "In our tests the cohesive energies of 22 transition metals missed by 0.4 eV per atom on average, and a compound carries its elements' errors in proportion.", "The states at the Fermi level are averaged over about 0.1 eV.", "A label such as Pt1 counts that element's sites, in the structure's order.", "The formation energy is relative to fcc Pt, fcc Cu and fcc Au.", "Our list of phases has no other structure of this formula, so none was compared."], "structure": {"cell": {"a": 14.124, "b": 3.871, "c": 6.201, "beta": 105.3}, "sites": [["Pt", "4i", 0.0973, 0, 0.4566], ["Pt", "4i", 0.184, 0, 0.9112], ["Pt", "4i", 0.3572, 0, 0.8018], ["Pt", "4i", 0.4503, 0, 0.279], ["Cu", "4i", 0.272, 0, 0.3647], ["Au", "2a", 0, 0, 0]], "relaxed_in": "r²SCAN", "before_relaxation": {"source": "a calculated one from the Alexandria database", "space_group": "C2/m", "cell": {"a": 14.238, "b": 3.926, "c": 6.239, "beta": 105.06}, "sites": [["Pt", "4i", 0.0969, 0, 0.4572], ["Pt", "4i", 0.1843, 0, 0.9099], ["Pt", "4i", 0.358, 0, 0.8031], ["Pt", "4i", 0.4505, 0, 0.2785], ["Cu", "4i", 0.2718, 0, 0.3651], ["Au", "2a", 0, 0, 0]]}}, "values": {"formation_energy_eV_per_atom": -0.052, "energy_above_hull_meV_per_atom": 55, "cohesive_energy_eV_per_atom": 5.2, "band_gap_eV": 0.0, "states_at_fermi_level_per_eV_per_atom": 0.99, "unenhanced_sommerfeld_coefficient_mJ_per_K2_per_mol_of_atoms": 2.32, "density_g_per_cm3": 19.14, "volume_Å3_per_atom": 14.87, "magnetic_order": "none", "formation_energy_with_spin_orbit_eV_per_atom": -0.049, "band_gap_with_spin_orbit_eV": 0.0, "states_at_fermi_level_with_spin_orbit_per_eV_per_atom": 0.92, "dimensions_of_bonding": 3, "is_polar": false, "nearest_neighbours_Å": {"Pt–Cu": 2.66, "Pt–Pt": 2.7, "Pt–Au": 2.79}, "neighbours": {"Pt1": "3 Cu (1 at 2.68 and 2 at 2.70 Å), 8 Pt at 2.70 to 2.94 Å and 1 Au at 2.80 Å [cuboctahedron]", "Pt2": "8 Pt at 2.71 to 2.79 Å, 3 Cu at 2.76 Å and 1 Au at 2.79 Å [cuboctahedron]", "Pt3": "3 Cu (1 at 2.66 and 2 at 2.67 Å), 7 Pt at 2.70 to 2.90 Å and 2 Au at 2.83 Å [cuboctahedron]", "Pt4": "1 Cu at 2.71 Å, 9 Pt at 2.73 to 2.90 Å and 2 Au at 2.81 Å [cuboctahedron]", "Cu": "10 Pt at 2.66 to 2.76 Å and 2 Cu at 2.74 Å [cuboctahedron]", "Au": "12 Pt at 2.79 to 2.83 Å [cuboctahedron]"}, "shortest_distances_of_other_pairs_Å": {"Au–Au": 3.87, "Cu–Au": 3.91}, "lowest_mixture_of_other_formulas": [{"formula": "Pt3Cu", "space_group": "Cmmm", "share_of_atoms": 0.545, "formation_energy_eV_per_atom": -0.141, "structure_is_from": "Alexandria"}, {"formula": "Pt7Cu", "space_group": "Fm-3m", "share_of_atoms": 0.364, "formation_energy_eV_per_atom": -0.082, "structure_is_from": "the Materials Project"}, {"formula": "Au", "share_of_atoms": 0.091}], "energy_above_that_mixture_meV_per_atom": 55}, "notes_on_the_results": {"notes": ["No lower state came from starting with parallel or opposed spins."]}, "run_times": {"relaxation_and_ground_state": ["The learned potential PET-MAD, first guess at the structure, which DFT may not use (11 atoms): 13 s on 4 vCPUs (AMD EPYC).", "r²SCAN single point, 2 runs (11 atoms): 13 s (200 k-points, light settings) and 19 s (72 k-points, spin-polarised) on 4 vCPUs (AMD EPYC).", "r²SCAN single point, 13 runs (11 atoms): from 6 s to 17 s (both of those: 200 k-points, spin-polarised, light settings) on 16 vCPUs, summing to 2.3 min.", "r²SCAN relaxation, 2 runs (11 atoms): 19 s (240 k-points, 6 steps) and 20 s (600 k-points, 4 steps) on 16 vCPUs.", "r²SCAN single point with band energies (11 atoms, 336 k-points, bands at 372 k-points): 19 s on 16 vCPUs (Intel Xeon).", "r²SCAN single point with density of states (11 atoms, 135 k-points, 1,080-point k-mesh for the density of states): 16 s on 16 vCPUs (Intel Xeon).", "r²SCAN+SOC single point with density of states (11 atoms, 135 k-points, 1,080-point k-mesh for the density of states): 47 s on 16 vCPUs (AMD EPYC).", "Together these used 72 vCPU-minutes."]}}